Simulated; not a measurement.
{"series": "Single impacts of He at 25 eV on bare Mo(110), along the normal", "what_changes": "the aim", "about": "These values are gathered from the members' own records, and the series may have further members that aren't given here. A pair of members is compared in the methods that have both. The methods disagree on it if two put it in opposite orders, each by more than any stated margin, and it's otherwise too close to tell if one is within that margin. Signs are counted likewise. A percentage is null where the mean size is within the margin. Agreement between methods doesn't show that they're right.", "quantities": [{"quantity": "the share of its energy that the projectile takes away, in %", "methods_and_checks": ["Each value is from one trajectory of a neutral atom into a slab at rest, by Born–Oppenheimer dynamics in VASP in the functional that is named. In r²SCAN this method passed our check against measured scattering and trapping of noble gases on Pt and W, which doesn't test damage or sputtering. The periodic cells are small, which can change what leaves and the damage. Such cells were tested against much larger ones with Ar, on a learned potential. Where either cell lost an atom off its top, both lost as many in about 70%. The counts of broken bonds differed by 28% of their mean. Bonds are judged by distance."], "members": [{"member": "a point 0.1 Å from the highest Mo atom", "note": "In r²SCAN: The He is reflected, and keeps 21.53 eV (86.1% of its energy). Nothing else leaves within 100 fs. No bond is left broken or new.", "r²SCAN": 86.1}, {"member": "point 1 of an evenly scattered sequence", "note": "In r²SCAN: The He is reflected, and keeps 4.99 eV (20.0% of its energy). Nothing else leaves within 424 fs. No bond is left broken or new.", "r²SCAN": 20.0}]}, {"quantity": "the projectile's greatest depth beneath the host's highest atom, in Å", "methods_and_checks": ["Each value is from one trajectory of a neutral atom into a slab at rest, by Born–Oppenheimer dynamics in VASP in the functional that is named. In r²SCAN this method passed our check against measured scattering and trapping of noble gases on Pt and W, which doesn't test damage or sputtering."], "members": [{"member": "a point 0.1 Å from the highest Mo atom", "r²SCAN": -0.94}, {"member": "point 1 of an evenly scattered sequence", "r²SCAN": 1.76}]}, {"quantity": "the greatest kinetic energy of any of the slab's atoms, in eV", "methods_and_checks": ["Each value is from one trajectory of a neutral atom into a slab at rest, by Born–Oppenheimer dynamics in VASP in the functional that is named. In r²SCAN this method passed our check against measured scattering and trapping of noble gases on Pt and W, which doesn't test damage or sputtering."], "members": [{"member": "a point 0.1 Å from the highest Mo atom", "r²SCAN": 3.53}, {"member": "point 1 of an evenly scattered sequence", "r²SCAN": 2.23}]}, {"quantity": "the potential energy at the step with the greatest force on the projectile, in eV", "methods_and_checks": ["Single points in VASP on structures from one r²SCAN trajectory for each member, counted from the slab at rest and the projectile far away. All the methods share those structures, and what an impact leaves is partly chance, so their agreement doesn't make a jump between members a trend. No such energy has been checked against a measurement."], "members": [{"member": "a point 0.1 Å from the highest Mo atom", "r²SCAN": 23.86, "r²SCAN+rVV10": 23.84, "PBEsol": 23.31, "RPBE": 24.1}, {"member": "point 1 of an evenly scattered sequence", "r²SCAN": 19.93, "r²SCAN+rVV10": 19.9, "PBEsol": 19.03, "RPBE": 20.12}], "agreement": {"margin": 0.2, "all methods": {"on_each_member's_sign": {"agree": 2, "disagree": 0}, "on_each_pair's_order": {"agree": 1, "disagree": 0}}, "r²SCAN+rVV10 against r²SCAN": {"on_each_member's_sign": {"agree": 2, "disagree": 0}, "on_each_pair's_order": {"agree": 1, "disagree": 0}, "mean_difference": -0.025, "mean_absolute_difference_as_percent_of_the_mean_size": 0.1, "mean_absolute_difference_in_changes_between_members_as_percent_of_their_mean_size": 0.3}, "PBEsol against r²SCAN": {"on_each_member's_sign": {"agree": 2, "disagree": 0}, "on_each_pair's_order": {"agree": 1, "disagree": 0}, "mean_difference": -0.725, "mean_absolute_difference_as_percent_of_the_mean_size": 3.3, "mean_absolute_difference_in_changes_between_members_as_percent_of_their_mean_size": 8.9}, "RPBE against r²SCAN": {"on_each_member's_sign": {"agree": 2, "disagree": 0}, "on_each_pair's_order": {"agree": 1, "disagree": 0}, "mean_difference": 0.215, "mean_absolute_difference_as_percent_of_the_mean_size": 1.0, "mean_absolute_difference_in_changes_between_members_as_percent_of_their_mean_size": 1.3}}}]}